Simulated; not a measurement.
{"formula": "C18H6Mg3O12", "space_group": "R-3", "property": "large polarons", "method": {"name": "r²SCAN+rVV10, by Fröhlich's model and Feynman's solution of it, from the band masses, the Born charges and the vibrations at Γ, with the response to a field in r²SCAN", "program": "dft", "known_error": "In our tests on six simple semiconductors and halides, the electrons' coupling lay within 20% of the value that follows from measurements in five (listed by Devreese, arXiv:cond-mat/0004497) and was half of it in CuCl (whose measured phonon we took from memory), and holes, edges of d or f bands and compounds of Pb, Bi or Po weren't tested."}, "notes": ["Masses are in electron masses, at the polar phonons' energy from each band edge, and α is the Fröhlich coupling. The model leaves out short-range forces, which can trap a carrier whatever its α.", "Here k is in the reciprocal vectors of the cell that is given.", "The remaining notes are on the crystal's structure and ground state.", "The gap in r²SCAN+rVV10 is typically 20 to 30% too narrow, by our tests."], "values": {"electron_frohlich_coupling": null, "electron_polaron_binding_meV": null, "electron_polaron_mass_m_e": null, "hole_frohlich_coupling": null, "hole_polaron_binding_meV": null, "hole_polaron_mass_m_e": null, "mean_longitudinal_polar_phonon_meV": 62}, "structure": {"cell": {"a": 8.488, "c": 17.841}, "sites": [["Mg", "3a", 0, 0, 0], ["Mg", "6c", 0, 0, 0.1619], ["H", "18f", 0.0038, 0.2934, 0.41], ["C", "18f", 0.0017, 0.1649, 0.4059], ["C", "18f", 0.0022, 0.1653, 0.5938], ["C", "18f", 0.0021, 0.3294, 0.9123], ["O", "18f", 0.0024, 0.2, 0.2197], ["O", "18f", 0.0034, 0.1815, 0.9233]], "relaxed_in": "r²SCAN+rVV10", "starting_structure": "a measured one from the Crystallography Open Database"}, "ground_state": {"method": "r²SCAN+rVV10", "program": "dft", "energy_above_hull_meV_per_atom": 174, "magnetic_order": "none"}, "notes_on_the_results": {"notes": ["ε∞ is 3.09 and ε₀ is 5.29, and 1/ε∞ − 1/ε₀, as a mean over directions, is 0.136. The longitudinal polar modes that screen most lie between 25 and 200 meV. One mean stands for them only roughly.", "Electrons, at the zone-boundary point k = (0.5, 0, 0.5): the conductivity mass is 3.0, and α uses ⟨√m⟩² = 6.1. Summed over the polar modes, α is 5.20, and with a mean phonon of 62 meV the length √(ħ/2mω) is 3.2 Å. The polaron is bound by 350 meV, and its mass is 63. With the band's anisotropy, the coupling is taken to add to the polaron's mass as α = 7.49 would in a round band. By direction and band, the masses run from about 1.7 to 41 or more, so one mass stands for them only roughly. The polaron's mass is unsure, since at so strong a coupling it rises steeply with any error in α, and the carrier may trap itself. None of these numbers for the electrons counts as a value, since in r²SCAN+rVV10 another valley at a point near k = (0.39, 0.18, 0.6), or a flat stretch of the band, lies within 0.05 eV of their edge, and the model leaves that out.", "Holes, at the zone-boundary point k = (0, 0.5, 1): the conductivity mass is 5.6, and α uses ⟨√m⟩² = 7.3. Summed over the polar modes, α is 5.67, and with a mean phonon of 62 meV the length √(ħ/2mω) is 2.9 Å. The polaron is bound by 392 meV, and its mass is 76. With the band's anisotropy, the coupling is taken to add to the polaron's mass as α = 6.92 would in a round band. By direction and band, the masses run from about 2.9 to 16 or more, so one mass stands for them only roughly. The polaron's binding and mass are unsure, since so strongly coupled a carrier may well trap itself and hop, which a large polaron's model doesn't describe. None of these numbers for the holes counts as a value, since in r²SCAN+rVV10 another valley at the zone-boundary point k = (0, 0.5, 1), or a flat stretch of the band, lies within 0.05 eV of their edge, and the model leaves that out.", "The remaining notes are on the crystal's structure and ground state.", "The crystal's relaxation began in space group P-1 with 39 atoms in the primitive cell, and ended within 0.03 Å of the higher symmetry of space group R-3."]}, "run_times": {"this_property": ["r²SCAN+rVV10 finite-difference Γ-point phonons with their ground state (39 atoms, 3×3×3 k-mesh): 14 min on 16 vCPUs (Intel Xeon).", "r²SCAN DFPT permittivity and Born charges with their ground state (39 atoms, 3×3×3 k-mesh, further k-points of its own for the field's response): 17 s on 16 vCPUs (AMD EPYC).", "r²SCAN+rVV10 single point with band energies, 8 runs (39 atoms, 3×3×3 k-mesh): from 8 s (bands at 15 k-points) to 27 s (bands at 189 k-points) on 16 vCPUs (Intel Xeon), summing to 2.3 min.", "Together these used 4.5 vCPU-hours."]}}